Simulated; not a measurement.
{"formula": "Ba10Cu5O17", "space_group": "P-1", "property": "pair of antisites", "of": {"defect": "Ba and Cu on each other's sites", "charge": 0}, "method": {"name": "r²SCAN supercell, relaxed in a fixed cell", "program": "dft", "known_error": "It wasn't checked against measurement; in our tests larger cells changed it by up to 0.52 eV, and may change it by more where the two atoms aren't neighbours or leave their sites."}, "notes": ["An element's sites are numbered in the order in which the structure lists them.", "The remaining notes are on the crystal's structure and ground state.", "Without a U, r²SCAN can turn an insulating oxide or halide with moments into a metal.", "r²SCAN can give a metal moments that are too large, or that the real one lacks, and can choose the wrong order."], "caution": "Some of these results are doubtful; see the notes after them.", "structure": {"cell": {"a": 5.707, "b": 8.989, "c": 10.693, "alpha": 93.84, "beta": 91.67, "gamma": 107.13}, "sites": [["Ba", "2i", 0.0351, 0.0304, 0.684], ["Ba", "2i", 0.1995, 0.3733, 0.9109], ["Ba", "2i", 0.2185, 0.4288, 0.283], ["Ba", "2i", 0.3956, 0.7729, 0.5127], ["Ba", "2i", 0.4111, 0.8253, 0.882], ["Cu", "1a", 0, 0, 0], ["Cu", "2i", 0.2074, 0.3988, 0.6008], ["Cu", "2i", 0.3831, 0.7929, 0.206], ["O", "1h", 0.5, 0.5, 0.5], ["O", "2i", 0.0774, 0.6917, 0.3072], ["O", "2i", 0.0884, 0.1759, 0.1161], ["O", "2i", 0.0988, 0.2291, 0.4747], ["O", "2i", 0.2786, 0.0854, 0.914], ["O", "2i", 0.28, 0.5842, 0.711], ["O", "2i", 0.2849, 0.632, 0.0748], ["O", "2i", 0.4107, 0.2968, 0.7036], ["O", "2i", 0.4524, 0.9812, 0.3089]], "relaxed_in": "r²SCAN", "starting_structure": "a calculated one from the Materials Project"}, "values": {"energy_to_exchange_two_nearby_atoms_eV": null}, "ground_state": {"method": "r²SCAN", "program": "dft", "energy_above_hull_meV_per_atom": 40, "magnetic_order": "antiferromagnetic"}, "notes_on_the_results": {"notes": ["Those differ slightly, which adds to the error of any difference between the runs, and can by itself fail a check.", "Its energy isn't settled. It changes the moments of atoms over 5.1 Å away by up to 0.4 μB, so the supercell has left the crystal's magnetic state. In a supercell of 64 atoms that repeats every 9.0 Å, the calculation gave 3.03 eV for the exchange of Ba5–Cu3 (3.50 Å). The swap is set against the supercell relaxed without it, which lies 0.06 eV under the undistorted crystal. A lone swap's energy in this crystal may be very different, so nothing here counts as a value. A learned potential (PET-OMat) gave DFT its first guess."]}, "run_times": {"this_property": ["The learned potential PET-OMat, relaxations of a supercell with an antisite pair (64 atoms, 25 defect positions): 2.0 min on 16 vCPUs (AMD EPYC).", "r²SCAN relaxation in a fixed cell, 25 runs (64 atoms, 18 k-points, spin-polarised): from 2.1 min (6 steps) to 6.4 min (14 steps) on 16 vCPUs (AMD EPYC), summing to 1.7 h.", "r²SCAN single point, 41 runs (64 atoms, spin-polarised): from 64 s (18 k-points) to 15 min (144 k-points) on 16 vCPUs (AMD EPYC), summing to 1.7 h.", "r²SCAN single point (64 atoms, 18 k-points, spin-polarised): 8.6 min on 16 vCPUs (AMD EPYC).", "Together these used 58 vCPU-hours.", "Its runs, timed or not, include those on the perfect crystal."]}}